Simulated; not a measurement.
{"formula": "AgC4N3", "space_group": "Ima2", "property": "spin–orbit splittings at the band edges", "method": {"name": "r²SCAN with spin–orbit coupling", "program": "dft", "known_error": "In our tests on 11 semiconductors with no atom heavier than tellurium, r²SCAN's split-off energies were typically 5% under the measured ones (in Carrier and Wei, arXiv:cond-mat/0403409), while its gaps are usually too narrow, and its spin splittings have had only one test against measurement (Sakano et al., arXiv:1205.3005)."}, "notes": ["The bands, and so the gap, were made self-consistent with spin–orbit coupling, with no atom moved.", "Coordinates of k are in the reciprocal axes of the conventional cell.", "The remaining notes are on the crystal's structure and ground state.", "The gap in r²SCAN+rVV10 is typically 20 to 30% too narrow, by our tests."], "structure": {"cell": {"a": 7.872, "b": 9.461, "c": 6.375}, "sites": [["Ag", "4b", 0.25, 0.1395, 0], ["C", "4b", 0.25, 0.5525, 0.0734], ["C", "4b", 0.25, 0.6247, 0.8824], ["C", "8c", 0.0955, 0.6599, 0.789], ["N", "4b", 0.25, 0.0053, 0.7337], ["N", "8c", 0.0355, 0.1892, 0.2169]], "relaxed_in": "r²SCAN+rVV10", "starting_structure": "a calculated one from the Materials Project"}, "values": {"r²SCAN_gap_without_the_coupling_eV": 3.7, "r²SCAN_gap_with_the_coupling_eV": 3.69, "valence_top_at": "near k = (0.37, 0.13, 0)", "conduction_bottom_at": "zone-boundary point k = (0, 0.5, 0.5)", "valence_spin_splitting_meV": 5, "conduction_spin_splitting_meV": 0, "conduction_spin_splitting_coefficient_α_eV_Å": "under 0.05"}, "ground_state": {"method": "r²SCAN+rVV10", "program": "dft", "energy_above_hull_meV_per_atom": 525, "magnetic_order": "none"}, "notes_on_the_results": {"notes": ["Without the coupling, neither edge is a threefold level that lies clear of the other bands, so no split-off energy is given.", "Spins at the valence edge: the band's two branches lie 5.3 meV apart. The edge is a valley away from the k-points at which time reversal makes them meet, so it has no linear coefficient. Of such points the band comes nearest to the edge at the zone-boundary point k = (0.5, 0.5, 0), 3.2 meV lower, near which its branches part by 2αk, with α of 0.10 eV Å along [2 −1 0] and next to nothing across it.", "Spins at the conduction edge: the band's two branches lie within 1 meV of each other. Near the zone-boundary point k = (0, 0.5, 0.5) they have no splitting that is linear in k, or one with a coefficient under 0.05 eV Å."]}, "run_times": {"this_property": ["r²SCAN single point, 2 runs (16 atoms): 13 s (160 k-points) and 18 s (45 k-points) on 4 vCPUs (AMD EPYC).", "r²SCAN single point with band energies, 3 runs (16 atoms, 45 k-points): from 12 s (bands at 22 k-points) to 16 s (bands at 52 k-points) on 4 vCPUs (AMD EPYC), summing to 43 s.", "r²SCAN+SOC single point with band energies (16 atoms, 45 k-points, with a search for the band edges over many further k-points): 31 s on 16 vCPUs (AMD EPYC).", "Together these used 13 vCPU-minutes."]}}